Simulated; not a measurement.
{"defect": "a dangling bond on C, backed by three Si", "passivant": "H", "place": "0.9 Å into the 4H-SiC from interface 2, the C face, (000-1), of 4H-SiC under SiO₂", "stack": "SiO₂ on the polar faces of 4H-SiC (model 4)", "series": ["H on the dangling bonds in a stack of SiO₂ on the polar faces of 4H-SiC (model 4)"], "model": "The clean cell has 280 atoms and is 11.1 × 11.1 Å in the plane. It repeats 15 Å of 4H-SiC and 11 Å of amorphous SiO₂, with no vacuum. In the plane the 4H-SiC has r²SCAN's lattice constant (a = 3.078 Å). The film is one small, fully bonded network of about 2.3 g/cm³, which stands in for the glass. Interface 1 has 11 Si–O bonds to the film, with one C adatom on a hollow between three Si (the H3 site) and one C atom on a Si site of the top plane. Interface 2 has six C–Si and three C–O bonds to the film. The cell is one of 48 networks that were annealed by switching bonds under a model of springs, with eight H atoms on chosen sorts of site. The learned potential PET-MAD relaxed the lowest, and r²SCAN chose among eight for a low energy, a clean gap, a small field in the channel and a usual density. The cell was aged until 47 anneals and pushes with PET-MAD proposed nothing that r²SCAN put 0.01 eV lower. r²SCAN then relaxed its atoms and its period. A real interface has many local structures, and this is only one.", "method": "Plane-wave PAW DFT in our DFT code, with waves that fade out about a cutoff of 510 eV and end at 561, the one k-point (¼, ¼, ¼) and 0.01 eV of Gaussian smearing. The meta-GGA r²SCAN and the screened hybrid HSE06 each relaxed all the atoms, at a fixed lattice. The learned potential PET-MAD, which knows no charge, relaxed 12 starts of the bare defect and 13 with the passivant, and proposed their forms. Rough neutral single points, and then the relaxed states' orbitals, suggested which charges could be stable with the Fermi level between about -1.6 and 4.7 eV on HSE06's scale below. No charge past ±4 was tried, nor past ±2 in a cell that differs from the clean one only by an O atom or an added H. r²SCAN relaxed the likeliest forms, and any that were built by rule, with the charge +1, 0 or −1 when bare and 0 with the passivant. In each charge that the passivated one held, it also relaxed any new form among the lowest two that another learned potential found from those forms and 32 or more distortions. HSE06 relaxed the lowest of them, and further starts. Each charge's lowest state was then solved again with a free spin and a search for lower electronic states. A charge counts only if it stays at the defect, and its periodic images are removed by this study's own solution of Komsa and Pasquarello's model for layered dielectrics. The single points are only of the charges that HSE06 holds. So small a cell can't show a shallow level. A layer's band edges are calculated apart, in the same functional on a k-mesh, and lined up by the potential at its inner atoms. They are the bulk material's, and lack a thin layer's confinement, though a monolayer's are those of the lone sheet. A crystal's have r²SCAN's shift from spin–orbit coupling, which nothing else has, and a glass's lie in the tails of its bands. No energy has vibrations or temperature.", "known_errors": "Against 10 measured activation energies of H₂'s reaction with dangling bonds and of the H's loss, with zero-point terms, HSE06 was 0.35 eV off on average (16% of their size). That missed our marks, but beat predicting no change between like cases. The others' mean misses were: HISS 0.36 eV (17%), r²SCAN 0.39 eV (18%). At the Si and Ge of a channel, its barriers counted from H₂ in the gas were on average 0.33 eV too low (21%), and its energies to free an H atom 0.48 eV too high (18%). Some of the measured barriers count from H₂ dissolved in the oxide, which could move that first error by 0.1 eV (6%) either way. Those are all in Si, SiGe, SiC or SiO₂, and no other material's, passivant's or step's energy was checked. r²SCAN's anharmonic X–H stretches were on average 2.6% from 12 measured ones, some of them on free surfaces. That failed our check, as it did no better between like cases than predicting no change. Against 10 measured levels of dangling bonds at Si and SiC under SiO₂, HSE06 was 0.58 eV off on average (28% of the gap). That failed our check, as it did no better between like cases than predicting no change. On Si its +1/0 levels were on average 0.31 eV too low (28%), and its 0/−1 levels 0.13 eV too high (12%). On SiC those of a C adatom over a second-layer C, which may not be the measured centre, were 2.01 eV too high (62%). On the hollow site, which was tried afterwards, its +1/0 level was 0.43 eV too low (13%), and its 0/−1 level 0.92 eV too high (28%). Against 46 measured levels of main-group defects in bulk crystals, placed in the middle of such stacks' channels, HSE06 gave a value for 43, and was 0.13 eV off on average (7% of the gap). That missed our marks, but beat predicting no change between like cases. Against 24 measured levels of transition metals placed likewise, HSE06 was 0.18 eV off on average (13% of the gap). That passed our check. Against 9 measured levels in insulators, which are less surely assigned, HSE06 gave a value for 7, and was 0.54 eV off on average (8% of the insulator's calculated gap), mostly too low. That missed our marks, but beat predicting no change between like cases. Against 36 measured valence offsets at insulators, HSE06 was 0.73 eV off on average (36% of their size), mostly too low. That missed our marks, but beat predicting no change between like cases. HSE06's isotropic hyperfine couplings were a median of 22% from 9 measured ones. That missed our marks, but beat predicting no change between like cases. This stack's HSE06 barrier for holes from 4H-SiC into amorphous SiO₂, at its (0001) face, is 0.30 eV (11%) under the median of 4 laboratories' measurements, which span 1.1 eV. This stack's HSE06 barrier for electrons from the valence edge of 4H-SiC into amorphous SiO₂, at its (0001) face, is 1.05 eV (18%) under one laboratory's measurement. A 4×4 k-mesh moved r²SCAN's formation energies of seven defects by up to 0.03 eV (about 1%) in a stack on Si that is 12 Å wide, and a Si vacancy's by 0.18 eV (about 5%) in one of 11 Å. The search for forms had one round unless the method says two, and it can miss a lower one, above all in a glass. After one round, a harder search put some charge over 0.1 eV lower in r²SCAN in 18 of 70 random defects, by 0.55 eV on average (19% of those formation energies) and up to 1.3. After two, a third round did so in 8 of 50 others, by 0.47 eV on average (23% of those formation energies) and up to 1.0. A state with fewer than two unpaired electrons had our DFT code's light search for lower electronic states, and its standard one lowered none of 180 such states. In 139 defects, VASP's r²SCAN levels on the same structures differed by 0.02 eV on average (0.8% of the first layer's HSE06 gap). In 73 cases drawn at random, a wider search from another seed found a passivated form over 0.1 eV lower in r²SCAN for 21, by up to 3.44 eV (74% of its binding energy). In 69 cases, VASP's r²SCAN binding energy on the same structures differed by 0.03 eV on average (0.5%).", "notes": ["The passivated site is the clean stack's own, which was built round this H.", "In each charge the search preferred forms in which the passivant stays as a cap on that atom. One with other bonds can be lower.", "The lone interstitial: In HSE06's charge +1 it brings the new bonds C103–H281 and Si115–H281. In HSE06's charge −1 it brings the new bonds Si112–H281, Si114–H281, Si115–H281 and Si145–H281.", "Bare: At a level outside the gap of 4H-SiC, one of the two charges would in time give its carrier to those bands. It stays at the defect here, since this thin cell's gap is wider or its own atoms hold it.", "With the passivant: No other charge was run, as no form had an orbital at the defect that could take one in that range. This cell can't show a shallow level.", "The interstitial H that some binding energies count from isn't at the named place in every charge. In HSE06 its charge −1 lies 5.1 Å into the 4H-SiC."], "conventions": "Edges, levels and orbitals count from each functional's own valence edge of 4H-SiC, where that layer comes nearest to the bare defect, though a lone interstitial inside that layer counts from the edge at its own place. A built-in field makes that edge vary with depth, which moves any energy that changes the charge. A binding energy is what it takes to remove the passivant, and a reaction energy is negative where passivation gives energy off. An energy at an edge or at mid-gap has the Fermi level there in 4H-SiC, and each defect in its lowest held charge. Atoms keep their numbers in the clean stack, added ones follow those, and z runs across the layers. Each near atom is at its periodic image nearest the defect, so a bond may cross the cell's edge. An IAO charge is an atom's charge in our DFT code's intrinsic atomic orbitals.", "band_edges_eV": {"HSE06": {"4H-SiC": {"valence": 0.0, "conduction": 3.13}, "amorphous SiO₂": {"valence": -2.49, "conduction": 4.98}}, "HISS": {"4H-SiC": {"valence": 0.0, "conduction": 3.67}, "amorphous SiO₂": {"valence": -2.86, "conduction": 5.68}}, "TASK": {"4H-SiC": {"valence": 0.0, "conduction": 2.96}, "amorphous SiO₂": {"valence": -2.3, "conduction": 6.2}}, "r²SCAN": {"4H-SiC": {"valence": 0.0, "conduction": 2.6}, "amorphous SiO₂": {"valence": -2.04, "conduction": 4.32}}, "G₀W₀ from HSE06, in the bulk crystal, on HSE06's scale, with no like correction to the defect's levels": {"known_error": "G₀W₀'s edges aren't shown to be better than the hybrids'. It has no vertex terms or vibrations, its gap of Si is 1.41 eV, or 26% over the 1.12 measured at room temperature, and a start from r²SCAN made seven crystals' gaps 6 to 15% narrower.", "4H-SiC": {"valence": -0.68, "conduction": 3.01}}}, "binding_energy_eV": {"against a free H atom": {"with both in charge 0": {"HSE06": 4.41, "HISS": 4.44, "r²SCAN": 4.35}, "at the valence edge": {"HSE06": 4.41, "HISS": 4.44, "r²SCAN": 4.35}, "at mid-gap": {"HSE06": 4.41, "HISS": 4.44, "r²SCAN": 4.35}, "at the conduction edge": {"HSE06": 3.04, "HISS": 2.95, "r²SCAN": 3.12}}, "against interstitial H, as found at one place 7.2 Å into the 4H-SiC": {"at the valence edge, where HSE06 gives that the charge +1": {"HSE06": 2.79, "r²SCAN": 3.09}, "at mid-gap, where HSE06 gives that the charge +1": {"HSE06": 4.36, "r²SCAN": 4.39}, "at the conduction edge, where HSE06 gives that the charge −1": {"HSE06": 1.83, "r²SCAN": 1.98}}}, "reaction_energy_at_mid-gap_eV": {"exchanging atoms with H₂ molecules": {"HSE06": -2.14, "HISS": -2.18, "r²SCAN": -2.02}}, "effect on the gap of 4H-SiC": {"bare, it has a deep level in the gap; with the passivant, it is neutral across the gap": ["HSE06", "HISS", "r²SCAN"]}, "lowest_held_charges_as_the_Fermi_level_rises_through_that_gap": {"bare": {"HSE06": ["0", "−1"], "HISS": ["0", "−1"], "TASK": ["0", "−1"], "r²SCAN": ["0", "−1"]}, "passivated": {"HSE06": ["0"], "HISS": ["0"], "r²SCAN": ["0"]}}, "charge_transition_levels_eV": {"bare": {"+1/0": {"HSE06": -0.21, "HISS": -0.17, "TASK": -0.36}, "0/−1": {"HSE06": 1.77, "HISS": 2.19, "TASK": 1.38, "r²SCAN": 1.37}}, "passivated": "No deep level was found."}, "agreement_of_the_functionals": {"spread_of_the_binding_energy_at_mid-gap": "0.09 eV, or 2% of HSE06's binding energy", "all_give_the_reaction_with_the_elements_one_sign": true, "all_give_one_effect_on_the_gap": true}, "bare_at_mid-gap_in_HSE06": [{"charge": "0", "net_spin_moment_mu_B": 1, "atoms": [{"atom": "C5", "bonds_angstrom": {"Si21": 1.836, "Si23": 1.839, "Si18": 1.844}, "bond_angles_degrees": [114.8, 115.1, 115.6], "iao_charge": -0.82, "iao_charge_in_the_clean_stack": -1.0}], "largest_move_of_a_host_atom_angstrom": {"within 5 Å": 0.14, "beyond": 0.07}, "hirshfeld_spins": {"C5": 0.6}, "hyperfine_couplings_MHz": [{"atom": "C5", "isotope": "C-13", "isotropic": 109.4, "principal_values": [44.8, 44.9, 238.6]}, {"atom": "Si21", "isotope": "Si-29", "isotropic": 33.2, "principal_values": [31.9, 32.2, 35.5]}, {"atom": "Si18", "isotope": "Si-29", "isotropic": 33.2, "principal_values": [32.0, 32.5, 35.0]}, {"atom": "C36", "isotope": "C-13", "isotropic": 25.2, "principal_values": [20.1, 20.5, 35.0]}], "localised_orbitals": [{"eV": 2.2, "spin": "down", "filling": 0.0, "share_on_the_near_atoms": 0.85, "largest_shares": {"C5": 0.54}}], "included_correction_for_periodic_images_eV": 0.0}], "passivated_in_HSE06": [{"charge": "0", "net_spin_moment_mu_B": 0, "atoms": [{"atom": "C5", "bonds_angstrom": {"H188": 1.09, "Si23": 1.858, "Si21": 1.859, "Si18": 1.87}, "bond_angles_degrees": [106.6, 107.4, 108.8, 111.2, 111.3, 111.4], "iao_charge": -1.0, "iao_charge_in_the_clean_stack": -1.0}, {"atom": "H188", "bonds_angstrom": {"C5": 1.09}, "iao_charge": 0.21, "iao_charge_in_the_clean_stack": 0.21}], "distances_across_the_defect_angstrom": {"C5–H188": 1.09}, "largest_move_of_a_host_atom_angstrom": {"within 5 Å": 0.01, "beyond": 0.0}, "included_correction_for_periodic_images_eV": 0.0, "near_atoms_angstrom": {"C5": [-0.02, 0.0, 0.54], "H188": [0.02, 0.0, -0.54], "Si23": [1.68, 0.47, 1.13], "Si21": [-1.28, 1.25, 1.07], "Si18": [-0.48, -1.72, 1.12], "O228": [-1.27, -1.16, -1.98], "O239": [-0.16, 0.88, -2.78], "H185": [2.05, 2.21, -0.5], "C11": [2.11, 2.2, 0.59], "H186": [0.88, -2.95, -0.49], "C8": [2.96, -0.82, 0.57], "C4": [0.81, -2.96, 0.6], "C3": [-3.0, 0.74, 0.53], "C2": [-2.2, -2.21, 0.48], "Si211": [-0.32, -0.7, -3.18], "C36": [-1.3, 1.25, 2.98], "C38": [1.7, 0.48, 3.03], "C33": [-0.47, -1.72, 3.02], "Si50": [-0.03, 0.01, 3.62]}}], "hydrogen's_vibrations_in_r²SCAN": {"charge": "0", "stretches_with_only_that_bond's_atoms_moving_per_cm": [{"bond": "C5–H188", "length_angstrom": 1.091, "with_H": {"harmonic": 3106, "anharmonic_fundamental": 2995}, "with_D": {"harmonic": 2280, "anharmonic_fundamental": 2220}}], "harmonic_modes_of_its_H_with_all_other_atoms_held_per_cm": [888, 894, 3001], "their_zero_point_energy_eV": {"H": 0.297, "D": 0.21}}, "run_times": ["r²SCAN relaxation in our DFT code, 20 runs (280 to 281 atoms): 35 to 183 s each on 16 vCPUs (AMD EPYC).", "search of the defect's forms with the learned potential PET-MAD, 4 runs (279 to 281 atoms): 265 to 665 s each on 16 vCPUs (AMD EPYC, Intel Xeon).", "r²SCAN single point with a search for lower states in our DFT code, 4 runs (280 to 281 atoms): 85 to 129 s each on 16 vCPUs (AMD EPYC).", "r²SCAN rough single points on the proposed forms in our DFT code, 10 runs (279 to 281 atoms): 32 to 112 s each on 16 vCPUs (AMD EPYC, Intel Xeon).", "r²SCAN relaxation in our DFT code, 6 runs (279 to 280 atoms): 10 to 19 s each on one H100.", "r²SCAN single point with a search for lower states in our DFT code, 5 runs (279 to 280 atoms): 11 to 22 s each on one H100.", "HSE06 relaxation in our DFT code, 7 runs (280 to 281 atoms): 176 to 930 s each on 16 vCPUs (AMD EPYC).", "HSE06 single point with a search for lower states in our DFT code, 4 runs (280 to 281 atoms): 32 to 41 s each on one H200.", "HSE06 relaxation in our DFT code, 5 runs (279 to 281 atoms): 13 to 25 s each on one H100.", "HSE06 single point with a search for lower states in our DFT code, 4 runs (279 to 280 atoms): 30 to 37 s each on one H100.", "HISS single point with a search for lower states in our DFT code, 4 runs (279 to 280 atoms): 45 to 67 s each on one H100.", "HISS single point with a search for lower states in our DFT code (280 atoms): 51 s on one H200.", "TASK single point with a search for lower states in our DFT code, 3 runs (279 atoms): 11 to 20 s each on one H100.", "TASK single point with a search for lower states in our DFT code (280 atoms): 117 s on 16 vCPUs (AMD EPYC).", "relaxations with a learned potential, and not DFT, 7 runs (280 to 281 atoms): 5 to 11 s each on one shared H100.", "r²SCAN displacements of hydrogen in our DFT code (280 atoms): 535 s on 16 vCPUs (AMD EPYC 9755)."]}